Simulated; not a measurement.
{"property": "adsorption energy", "adsorbate": "butanal", "adsorbate_name": "butanal", "adsorbate_formula": "C4H8O", "surface": "Ru(0001), with a full layer of H in fcc hollows", "series": ["Adsorption of aldehydes and ketones on Ru(0001), with a full layer of H in fcc hollows, changing the groups on the carbonyl", "Adsorption of butanal on Ru(0001), changing how the surface is ended"], "definition": "The energy of the slab with one adsorbate, less those of the relaxed clean slab and the free adsorbate, so that a negative one means binding. It has no zero-point, thermal or spin–orbit term.", "method": "Plane-wave PAW DFT, with a dipole correction and Gaussian smearing of 0.2 eV, extrapolated to none. r²SCAN+rVV10 relaxed the slabs at a cutoff of 570 eV with a shifted 2×2 mesh, and their energies are single points with a shifted 3×3 mesh. rev-vdW-DF2 and vdW-DF2 each relaxed the lowest structure and its references again, with no search of its own (so a looser form may be lower in it) and with the slab scaled to its own lattice, at 510 eV (570 for vdW-DF2). The free adsorbate is in a box, at Γ with 0.01 eV of smearing, relaxed from a conformer that the learned potential OrbMol chose. The DFT code's cutoffs are the middle of a smooth edge, and its single points have its search for lower electronic states. The slab's runs have no spin.", "slab": "The slab was cut from the bulk crystal, with 4 atomic layers. The lowest 2 are held at the bulk's places. Its cell has 64 Ru and 16 H, and one adsorbate on one side, which is 0.99 per nm².", "search": "The learned potential PET-MAD with D3 and another learned potential proposed poses from 240 starts and 48 further moves. DFT took a few steps in 11 trials, and went on to relax 5. The search was for the whole molecule, and didn't look for its reactions, whose products may lie much lower. Starts were put in contact, so a barrier may lie between the gas and a structure here.", "known_errors": "This sort of face wasn't checked against measurements. On others r²SCAN+rVV10 mostly bound small adsorbates too strongly, with mean errors of 23% for atoms, radicals and CO on bare metals, 31% for other molecules there and 41% on bare conducting compounds. Against the RPA on its own structures, on Cu, Ru, Mo and TiN, r²SCAN+rVV10 bound molecules more strongly by 0.42 eV on average (44%, in 38 cases), and atoms and radicals by 0.45 eV (12%, in 17). rev-vdW-DF2 did so by 21% and 13%. In 70 random cases, two searches that were at least as thorough as this one differed by over 0.05 eV in five (by up to 1.2 eV, or about 50%), and in a sixth only one of them found a minimum with the molecule whole. So a lower structure is missed in a few per cent or more. In 25 cases, 1.3 to 2 times the area moved the energy by 0.02 eV on average (1%), and 0.19 at most. On ten metallic faces two more held layers moved CO's and O's energies by 0.06 eV on average (2%), and by 0.13 at most.", "adsorption_energy_eV": {"r²SCAN+rVV10": -0.5, "rev-vdW-DF2": -0.42, "vdW-DF2": -0.41}, "agreement": "The 3 functionals agree on the sign. They span 0.09 eV, or 18% of r²SCAN+rVV10's value.", "lower_product_from_another_start": {"about": "So in r²SCAN+rVV10 the whole adsorbate is at best metastable. The barrier to this wasn't calculated and may be high, and other products may lie lower.", "binding": "It has become C4H9O (with H from the slab, bonded to the surface's Ru). Within the slab 3 Ru–H bonds opened.", "energy_from_the_same_zero_eV": {"r²SCAN+rVV10": -1.18, "rev-vdW-DF2": -0.99, "vdW-DF2": -0.86}}, "log10_of_the_desorption_rate_per_s": {"about": "Only an estimate, which takes the binding energy for the barrier. Its prefactor of 1e16 per second is assumed, and could be off by two or three powers of ten. Each 0.1 eV of error in the energy is about another, and r²SCAN+rVV10 mostly binds too strongly, so the true rate is probably higher, and may lie outside the range. A reaction may come first.", "150 °C": {"r²SCAN+rVV10": 10, "range_over_the_functionals": [10, 11]}, "300 °C": {"r²SCAN+rVV10": 12, "range_over_the_functionals": [12, 12]}}, "in_r²SCAN+rVV10": {"geometry": {"about": "A bond here is a distance within 0.4 Å of the sum of two covalent radii, or 0.3 Å with H.", "binding": "No atom of it is within bonding distance of the surface, and it has no ordinary hydrogen bond.", "pair_that_comes_nearest_to_a_bond_ang": {"adsorbate H to surface Ru": 3.0}, "height_of_its_lowest_O_over_the_outermost_Ru_ang": 3.51, "largest_move_in_the_slab_but_for_H_ang": {"Ru": 0.0}, "shortest_distance_to_its_periodic_images_ang": 5.33}, "parts_of_the_energy_eV": {"straining_the_slab": 0.0, "straining_the_adsorbate": 0.0, "between_its_periodic_images_without_the_slab": -0.01, "joining_the_two_in_those_shapes": -0.49}, "rVV10's_term_within_the_whole_eV": -0.36, "bader_charges_e": {"net_on_the_adsorbate's_atoms": -0.03}, "dipole_of_the_free_adsorbate_debye": 2.65, "work_function_clean_and_covered_eV": [5.08, 4.8], "d_band_centre_of_the_clean_site_from_the_fermi_level_eV": {"Ru": -1.82}, "structure": {"about": "In Å, from the slab's nearest atom, with z along the outward normal.", "cell_ang": [[10.788, 0.0, 0.0], [-5.394, 9.343, 0.0], [0.0, 0.0, 28.0]], "adsorbate": ["C 0.75 2.63 3.04", "C 0.72 1.11 2.91", "C -0.69 0.56 2.93", "C -0.80 -0.91 2.69", "O 0.14 -1.65 2.49", "H 1.76 3.02 2.97", "H 0.32 2.96 3.99", "H 0.16 3.10 2.24", "H 1.20 0.80 1.98", "H 1.31 0.65 3.71", "H -1.32 1.05 2.18", "H -1.20 0.77 3.88", "H -1.84 -1.32 2.68"], "nearest_atoms_of_the_slab": ["H 0.00 0.00 0.00", "H 1.36 2.33 0.01", "H -1.34 2.33 0.01", "H 2.71 -0.02 0.02", "H 0.01 4.66 0.02", "H -2.69 -0.02 0.02", "H 1.37 -2.35 0.02", "H -1.36 -2.36 0.01", "Ru 1.35 0.77 -1.02", "Ru -1.35 0.77 -1.02", "Ru 0.00 3.11 -1.02", "H 2.70 4.66 0.02", "Ru 0.01 -1.57 -1.02", "H -4.04 -2.35 0.02", "H -4.04 2.32 0.02", "H 4.05 2.32 0.02", "Ru -2.69 -1.57 -1.02"]}}, "as_the_other_functionals_relaxed_it": {"rev-vdW-DF2": {"lattice_longer_by_percent": 0.5, "distance_from_its_H_to_Ru_ang": 3.09}, "vdW-DF2": {"lattice_longer_by_percent": 3.6, "distance_from_its_H_to_Ru_ang": 3.21}}, "orbital_levels_from_the_vacuum_eV": {"about": "An empty level within 1.2 eV of the vacuum is left out.", "r²SCAN+rVV10": {"free_adsorbate": {"highest_filled": -6.1, "lowest_empty": -1.57}}}, "runs_below": "They are those on the slab with its adsorbate, and any that ran out of memory. The references' had like inputs, and are left out with their warnings. The first steps were stopped after six on purpose, which the DFT code can call a failure.", "run_times": ["relaxations with a learned potential, and not DFT (93 atoms): 37 s on one shared H100.", "search for poses with the learned potential PET-MAD-S 1.6.0 and D3 (93 atoms): 1,033 s on 16 vCPUs (AMD EPYC).", "r²SCAN+rVV10 first steps from several poses in the DFT code, 4 runs (93 atoms): 257 to 1,588 s each on 8 vCPUs (AMD EPYC, Intel Xeon).", "r²SCAN+rVV10 relaxation, 4 runs (93 atoms): 86 to 2,763 s each on 8 vCPUs (AMD EPYC, Intel Xeon).", "r²SCAN+rVV10 single point, 4 runs (93 atoms): 452 to 1,364 s each on 8 vCPUs (AMD EPYC, Intel Xeon).", "rev-vdW-DF2 relaxation, 2 runs (93 atoms): 193 to 1,131 s each on 8 vCPUs (Intel Xeon).", "rev-vdW-DF2 single point, 2 runs (93 atoms): 120 to 334 s each on 8 vCPUs (AMD EPYC, Intel Xeon).", "vdW-DF2 relaxation, 2 runs (93 atoms): 380 to 726 s each on 8 vCPUs (AMD EPYC, Intel Xeon).", "vdW-DF2 single point, 2 runs (93 atoms): 130 to 160 s each on 8 vCPUs (AMD EPYC, Intel Xeon)."]}